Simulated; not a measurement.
{"formula": "FeNiGe", "space_group": "P6_3/mmc", "property": "electric field gradients and quadrupole couplings", "method": {"name": "r²SCAN", "program": "our DFT code", "known_error": "In our tests on 74 crystals, none a known magnet or with a U, 83 quadrupole couplings lay typically 10% from the measured ones, but small ones can be far off, and in four salts with nearly degenerate d orbitals Fe's Mössbauer splittings were mostly 1.6 to 3 times too large."}, "notes": ["The gradients are for atoms at rest. Vzz is the tensor's principal value of largest size. A coupling is the size of eQVzz/h, for the isotope's tabulated quadrupole moment Q (Stone, IAEA, INDC(NDS)-0833, 2021).", "The gradient at Ni is less sure than the known error says. In our repeats of gradients over 0.3 × 10²¹ V/m² that passed our other checks, our DFT code's and VASP's sizes differed by over a quarter at 17 of 48 sites of Ni and 12 of 44 of Ir, against 4% of all others.", "The gradients are those of the magnetic state, whose order, uneven filling of the orbitals or slight distortion can give a site a gradient or an asymmetry that the structure's symmetry forbids. Where it makes a site's atoms differ, the largest is given. An NQR line leaves out the hyperfine field of that order, which would split it.", "The remaining notes are on the crystal's structure and ground state.", "r²SCAN puts the magnetic metals Cr, Fe and Co too low in energy beside many of their compounds, so one that has been made can seem unstable, most of all where that element is among its competing phases.", "r²SCAN can give a metal moments that are too large, or that the real one lacks, and can choose the wrong order."], "caution": "Some of these results are doubtful; see the notes after them.", "structure": {"cell": {"a": 4.069, "c": 5.074}, "sites": [["Fe", "2a", 0, 0, 0], ["Ni", "2c", "1/3", "2/3", 0.25], ["Ge", "2d", "1/3", "2/3", 0.75]], "relaxed_in": "r²SCAN", "starting_structure": "a calculated one from the Open Quantum Materials Database"}, "values": {"sites": {"Fe": {"Vzz_1e21_V_per_m2": -5.56, "asymmetry": 0.48}, "Ni": {"Vzz_1e21_V_per_m2": 0.62, "asymmetry": 0.91, "isotope": "61Ni", "quadrupole_coupling_size_MHz": 2.42, "highest_NQR_line_MHz": 1.37}, "Ge": {"Vzz_1e21_V_per_m2": 8.03, "asymmetry": 0.23, "Vzz_axis": "along c (towards a neighbouring Ni)", "isotope": "73Ge", "quadrupole_coupling_size_MHz": 38.1, "highest_NQR_line_MHz": 6.32}}}, "ground_state": {"method": "r²SCAN", "program": "our DFT code", "energy_above_hull_meV_per_atom": 52, "magnetic_order": "antiferromagnetic"}, "notes_on_the_results": {"notes": ["By Löwdin's projections, Ge's p orbital along the axis of Vzz holds 1.03 electrons, and the two across it 1.16 each on average. These counts move charge from anions to cations, so they compare only between sites with like neighbours, and to about 0.03 electron. In our tests an imbalance of under 0.2 electron followed the gradient poorly.", "At Fe and Ni, a coarser mesh of k-points may change the gradient by up to a quarter, or by 0.04 × 10²¹ V/m² where it is small.", "Where the asymmetry is near 1, Vzz's sign and axis say little.", "The remaining notes are on the crystal's structure and ground state.", "In its magnetic order, a distortion strains the crystal by up to 2.1% and shifts atoms by up to 0.03 Å, which is averaged out in the structure that is given."]}, "run_times": {"this_property": ["Our DFT code, r²SCAN single point with electric field gradients, 2 runs (24 atoms, spin-polarised): 54 s (300 k-points) and 2.1 min (672 k-points) on 16 vCPUs (AMD EPYC).", "Our DFT code, r²SCAN single point (24 atoms, 360 k-points, spin-polarised): 92 s on 16 vCPUs (AMD EPYC).", "Together these used 72 vCPU-minutes."]}}